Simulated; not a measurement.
{"formula": "KLu3F10", "space_group": "P6_3mc", "property": "relaxed structure and formation energy", "method": {"name": "r²SCAN", "program": "dft", "known_error": "On oxides and halides in our tests, it missed measured formation enthalpies by 0.07 eV per atom and volumes by 1% on average. Its competing phases and elements may have used any of our builds. Put on one zero, their energies agreed within 0.13 meV per atom in nine of ten, but about one magnetic run in fifty ended in another state."}, "notes": ["A learned potential took the relaxation's first steps, and DFT finished it. No distortion of lower symmetry was looked for, except any that an order of spins or orbitals brings, so the crystal may be unstable against one.", "The hull is built from a list of measured and predicted phases of these elements, in the same method. Most of those were relaxed by a learned potential and then loosely by DFT, which in a few left the potential's cell as it was.", "A label such as K1 counts that element's sites, in the structure's order.", "The formation energy is relative to bcc K, hcp Lu (ferromagnetic in r²SCAN, unlike the real metal; the moments lower that metal by about 25 meV per Lu atom) and F₂ molecules.", "r²SCAN puts Lu's filled 4f levels above fluorine's 2p band, so a fluoride's gap can be too narrow in r²SCAN. In our tests two Lu fluorides' gaps lay 1.2 to 1.3 eV under those with Y in place of Lu, against 0.2 to 0.3 in HSE06.", "The gap of a halide in r²SCAN is typically 25 to 35% too narrow, by our tests."], "caution": "Some of these results are doubtful; see the notes after them.", "structure": {"cell": {"a": 8.019, "c": 13.106}, "sites": [["K", "2a", 0, 0, 0], ["K", "2b", "1/3", "2/3", 0.2482], ["Lu", "6c", 0.174, 0.826, 0.742], ["Lu", "6c", 0.4941, 0.5059, 0.5019], ["F", "2b", "1/3", "2/3", 0.4553], ["F", "2b", "1/3", "2/3", 0.7899], ["F", "6c", 0.1104, 0.8896, 0.2082], ["F", "6c", 0.1832, 0.8168, 0.5657], ["F", "6c", 0.222, 0.778, 0.0391], ["F", "6c", 0.4824, 0.5176, 0.6774], ["F", "12d", 0.0027, 0.3374, 0.8717]], "relaxed_in": "r²SCAN", "before_relaxation": {"source": "a measured one from the Crystallography Open Database", "space_group": "P6_3mc", "cell": {"a": 8.042, "c": 13.154}, "sites": [["K", "2a", 0, 0, 0], ["K", "2b", "1/3", "2/3", 0.2466], ["Lu", "6c", 0.1737, 0.8263, 0.7415], ["Lu", "6c", 0.4946, 0.5054, 0.5011], ["F", "2b", "1/3", "2/3", 0.4548], ["F", "2b", "1/3", "2/3", 0.787], ["F", "6c", 0.1119, 0.8881, 0.209], ["F", "6c", 0.1839, 0.8161, 0.5655], ["F", "6c", 0.2229, 0.7771, 0.04], ["F", "6c", 0.4832, 0.5168, 0.6753], ["F", "12d", 0.003, 0.3374, 0.8677]]}}, "values": {"formation_energy_eV_per_atom": -4.235, "energy_above_hull_meV_per_atom": 0, "cohesive_energy_eV_per_atom": 5.85, "band_gap_eV": 7.4, "gap_is_direct": true, "least_direct_gap_eV": 7.4, "density_g_per_cm3": 6.86, "volume_Å3_per_atom": 13.03, "magnetic_order": "none", "dimensions_of_bonding": 3, "is_polar": true, "nearest_neighbours_Å": {"Lu–F": 2.16, "K–F": 2.69}, "neighbours": {"K1": "15 F (3 at 2.69, 6 at 3.13 and 6 at 3.18 Å)", "K2": "16 F (4 at 2.72 and 12 at 3.13 to 3.15 Å)", "Lu1 and Lu2": "8 F at 2.16 to 2.32 Å [LuF₈ square antiprism]", "F1, F4 and F6": "3 Lu at 2.31 to 2.32 Å and 1 K at 2.69 to 2.72 Å", "F2": "3 Lu at 2.30 Å", "F3, F5 and F7": "2 Lu at 2.16 Å (145 to 151° apart) and 2 K at 3.13 to 3.18 Å"}, "shortest_distances_of_other_pairs_Å": {"Lu–Lu": 3.83, "K–Lu": 3.99}, "lowest_mixture_of_other_formulas": [{"formula": "KLu2F7", "space_group": "C2/m", "share_of_atoms": 0.714, "formation_energy_eV_per_atom": -4.159, "structure_is_by_analogy": true}, {"formula": "LuF3", "space_group": "Pnma", "share_of_atoms": 0.286, "formation_energy_eV_per_atom": -4.392, "structure_is_by_analogy": true}], "energy_above_that_mixture_meV_per_atom": -10}, "measured": ["Measured at an unlisted temperature: a = 8.042 Å and c = 13.154 Å (McMillen et al., Acta Crystallographica B, 2015; COD 2107300). The relaxed volume is 0.9% smaller. In the measured cell, the relaxed fractional coordinates put every atom within 0.04 Å of its measured place.", "Measured: volume 13.16 Å³/atom (293 K, diffraction)."], "notes_on_the_results": {"notes": ["Through its 8 F, each Lu shares edges with 4 Lu, and corners with 4 Lu. That count leaves out K.", "Another structure of this formula, one from the Materials Project in space group Fm-3m, lies 2 meV per atom below the crystal, which counts as a tie, and has nearly the same volume.", "The relaxed crystal is itself among the listed phases, one from the Materials Project, and the Materials Project or the COD lists a sample in its space group.", "No moments survive from a start with parallel spins.", "The band gap is direct, at Γ."]}, "run_times": {"relaxation_and_ground_state": ["The learned potential PET-MAD, first guess at the structure, which DFT may not use (56 atoms): 16 s on 4 vCPUs (AMD EPYC).", "r²SCAN single point, 2 runs (56 atoms): 23 s (18 k-points, spin-polarised) and 26 s (75 k-points) on 16 vCPUs (AMD EPYC).", "r²SCAN relaxation (56 atoms, 18 k-points, 5 steps): 23 s on 16 vCPUs (AMD EPYC).", "r²SCAN single point with band energies, 2 runs (56 atoms, 18 k-points): 16 s (bands at 3 k-points) and 50 s (bands at 30 k-points) on 16 vCPUs (AMD EPYC).", "Together these used 38 vCPU-minutes."]}}